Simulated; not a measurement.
{"formula": "MnFe2Sn3", "space_group": "Cmmm", "property": "optical response and colour of a metal", "method": {"name": "r²SCAN", "program": "dft", "known_error": "In our tests on 21 metals, its reflectance near 633 nm missed the measured one by 4 percentage points in the median, but by 19 to 28 in copper, TiN and AuAl₂, and in an earlier test by 38 in VN."}, "notes": ["The spectrum is that of independent particles, without local fields or spin–orbit coupling. The free electrons' damping isn't calculated, but taken as 0.1 eV. The transitions between bands are smeared by 0.1 eV, and their lifetimes, which would smooth peaks and dips, are left out.", "A reflectance is a flat surface's at normal incidence, and the colour is that of its mirror reflection in daylight. They and ε are means over polarisations. The film is free-standing and has that mean ε, and the sunlight is AM1.5G. The sphere is far smaller than the wavelength, and a value for a range is a mean over photon energy.", "These are the figures of the magnetic order that is given, and can change much with that order. The plasma energy and colour can be far off if the moments are false.", "The lowest plasmon is taken as the first energy at which ε₁ rises through zero with an ε₂ under 2, or under 5 if that zero is sharp. The strongest peak of energy loss can lie far higher. Over 8 eV ε₁ often grazes zero, so the plasmon can be many eV wide, and another zero could have counted. Its energy hasn't been tested against measurement.", "The remaining notes are on the crystal's structure and ground state.", "r²SCAN puts the magnetic metals Cr, Fe and Co too low in energy beside many of their compounds, so one that has been made can seem unstable, most of all where that element is among its competing phases. r²SCAN puts grey tin, the reference for Sn, about 0.1 eV per atom too far below white tin, the metal (against the real difference in Mehl et al., arXiv:2010.07168). So a metal's formation energy can be about 0.1 eV too high for each Sn atom, as our fit to measured intermetallics also finds, with a wide scatter. That changes its energy above the hull only where elemental Sn is a competing phase.", "r²SCAN can give a metal moments that are too large, or that the real one lacks, and can choose the wrong order."], "values": {"unscreened_plasma_energy_of_free_electrons_eV": 4.38, "least_unscreened_plasma_energy_over_polarisations_eV": 4.04, "polarisation_of_plasmon_and_onset": "along c", "lowest_plasmon_eV": 15.52, "interband_onset_eV": null, "reflectance_percent": {"450 nm": 45, "550 nm": 54, "633 nm": 54, "650 nm": 54}, "permittivity_at_633_nm": {"ε1": -1.5, "ε2": 19}, "interband_ε2": {"0.5 eV": 56, "0.75 eV": 38, "1 eV": 31, "1.25 eV": 26, "1.5 eV": 21, "2 eV": 18, "3 eV": 10, "5 eV": 12}, "plasmonic_quality_−ε1/ε2_at_633_nm": 0.08, "colour_CIELAB": {"L*": 78, "a*": -2, "b*": 8, "C*": 8}, "sunlight_absorbed_by_an_opaque_piece_percent": 42, "daylight_through_a_10_nm_film_percent": 28, "width_of_hyperbolic_range_eV": 0.0, "absorption_of_a_small_sphere_in_water_um2_per_um3": {"400 to 700 nm": 19, "700 to 1350 nm": 6.0}, "mean_interband_ε2_from_800_to_2500_nm": 33}, "structure": {"cell": {"a": 5.326, "b": 9.321, "c": 4.519}, "sites": [["Mn", "2a", 0, 0, 0], ["Fe", "4e", 0.25, 0.25, 0], ["Sn", "2b", 0.5, 0, 0], ["Sn", "4j", 0, 0.1681, 0.5]], "relaxed_in": "r²SCAN", "starting_structure": "a calculated one from the Open Quantum Materials Database"}, "ground_state": {"method": "r²SCAN", "program": "dft", "energy_above_hull_meV_per_atom": 40, "magnetic_order": "ferromagnetic"}, "notes_on_the_results": {"notes": ["The free electrons' plasma energy is 4.38 eV (4.2 along a, 4.0 along b and 4.8 along c). The plasmon is given for light polarised along c, where the crystal conducts best. That polarisation's ε₁ first rises through zero at 3.20 eV, but with an ε₂ of 8.3 that is too damped to count as a plasmon. The lowest zero that is sharp, or has little loss, is the plasmon at 15.52 eV.", "Up to 8 eV, the mean ε₂ of the transitions between bands has a local peak of 12 at 5.1 eV. For light polarised along c, the ε₂ of the transitions between bands is already over 1 at 0.3 eV, the lowest energy that is looked at, so no onset is given. A clear window, in which it stays under 1 just above the plasmon, is looked for only where the plasmon lies under 5 eV.", "At 633 nm, by axis, ε is −1.4 + 18i along a, 0.64 + 18i along b and −3.8 + 20i along c. Depending on the polarisation, it reflects 54% along a, 52% along b and 57% along c, a contrast of 6 points by the unrounded values.", "The absorption of a small sphere of it in water has no strong, clear peak between 0.5 and 5 eV, but rises to 41 μm² per μm³ by 5 eV. The sphere's plasmon needs ε₁ near −3.5 and a small ε₂.", "From 2.48 eV to 3.20 eV, ε₁ is negative for one polarisation and positive for another, and that is the widest of several such stretches. But to count as hyperbolic it has to be larger in size than ε₂ in both, and no such range is 0.05 eV wide. Within that stretch it comes nearest at 2.88 eV, where ε is 0.05 + 10i along a, 1.8 + 12i along b and −1.8 + 9.1i along c."]}, "run_times": {"this_property": ["r²SCAN single point with independent-particle optics (6 atoms, 768 k-points, 49 empty bands, spin-polarised): 49 min on 4 vCPUs (AMD EPYC)."]}}